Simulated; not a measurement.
{"formula": "CaMg3Ni", "space_group": "Cmmm", "property": "electric field gradients and quadrupole couplings", "method": {"name": "r²SCAN", "program": "our DFT code", "known_error": "In our tests on 74 crystals, 83 quadrupole couplings of various elements lay typically 10% from the measured ones, and within 25% four times in five, though small ones can be far off."}, "notes": ["The gradients are for atoms at rest. Vzz is the tensor's principal value of largest size. A coupling is the size of eQVzz/h, for the isotope's tabulated quadrupole moment Q (Stone, IAEA, INDC(NDS)-0833, 2021). A site's number counts its element's sites in the structure's order.", "The gradient at Ni is less sure than the known error says. In our repeats of gradients over 0.3 × 10²¹ V/m² that passed our other checks, our DFT code's and VASP's sizes differed by over a quarter at 17 of 48 sites of Ni and 12 of 44 of Ir, against 4% of all others."], "caution": "Some of these results are doubtful; see the notes after them.", "values": {"sites": {"Ca": {"Vzz_1e21_V_per_m2": -1.47, "asymmetry": 0.36, "isotope": "43Ca", "quadrupole_coupling_size_MHz": 1.45, "highest_NQR_line_MHz": 0.307}, "Mg1": {"Vzz_1e21_V_per_m2": -2.29, "asymmetry": 0.0, "Vzz_axis": "along a (towards a neighbouring Ni)", "isotope": "25Mg", "quadrupole_coupling_size_MHz": 11.0, "highest_NQR_line_MHz": 3.3}, "Mg2": {"Vzz_1e21_V_per_m2": 2.28, "asymmetry": 0.34, "Vzz_axis": "along b", "isotope": "25Mg", "quadrupole_coupling_size_MHz": 11.0, "highest_NQR_line_MHz": 3.22}, "Mg3": {"Vzz_1e21_V_per_m2": 0.68, "asymmetry": 0.31, "Vzz_axis": "at 88° to its shortest bond (to Ni)", "isotope": "25Mg", "quadrupole_coupling_size_MHz": 3.28, "highest_NQR_line_MHz": 0.966}, "Ni": {"Vzz_1e21_V_per_m2": -2.29, "asymmetry": 0.18, "isotope": "61Ni", "quadrupole_coupling_size_MHz": 8.99, "highest_NQR_line_MHz": 4.52}}}, "structure": {"cell": {"a": 8.453, "b": 12.591, "c": 4.172}, "sites": [["Ca", "4i", 0, 0.2957, 0], ["Mg", "2a", 0, 0, 0], ["Mg", "2c", 0.5, 0, 0.5], ["Mg", "8q", 0.199, 0.1201, 0.5], ["Ni", "4g", 0.3161, 0, 0]], "relaxed_in": "r²SCAN", "starting_structure": "a calculated one from the Alexandria database"}, "ground_state": {"method": "r²SCAN", "program": "our DFT code", "energy_above_hull_meV_per_atom": 43, "magnetic_order": "none"}, "notes_on_the_results": {"notes": ["At Ca and Ni, a coarser mesh of k-points may change the gradient by up to a quarter, or by 0.04 × 10²¹ V/m² where it is small."]}, "run_times": {"this_property": ["Our DFT code, r²SCAN single point with electric field gradients, 2 runs (10 atoms): 18 s (864 k-points) and 26 s (1,920 k-points) on 16 vCPUs (AMD EPYC)."]}}